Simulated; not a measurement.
{"formula": "Y3ScO6", "space_group": "R-3", "property": "surface energy and band edges", "of": {"face": "(1 0 -1 1)", "terminations": ["O, with Y at 0.21 Å beneath it as cut", "O, with Y at 0.35 Å, O at 0.73 Å and O at 1.45 Å beneath it as cut"]}, "method": {"name": "r²SCAN on a slab", "program": "dft"}, "notes": ["The cut breaks 13.9 Y–O (2.22 to 2.33 Å) and 2.3 Sc–O (2.10 Å) bonds per nm², for the two new faces together.", "The slab's two sides differ, so its energy and stress are their means, and any pair of numbers is in the order of the terminations.", "The slab is bare and stoichiometric. A learned potential (PET-OMat) chose its cut.", "The remaining notes are on the crystal's structure and ground state.", "The gap in r²SCAN is typically 20 to 30% too narrow, by our tests."], "caution": "Some of these results are doubtful; see the notes after them.", "values": {"mean_surface_energy_J_per_m2": null, "ionisation_energy_eV": null, "electron_affinity_eV": null}, "structure": {"cell": {"a": 9.444, "c": 10.956}, "sites": [["Y", "18f", 0.0412, 0.267, 0.2058], ["Sc", "3a", 0, 0, 0], ["Sc", "3b", 0, 0, 0.5], ["O", "18f", 0.0277, 0.1856, 0.8797], ["O", "18f", 0.0274, 0.2092, 0.4033]], "relaxed_in": "r²SCAN", "starting_structure": "a calculated one from the Materials Cloud three-dimensional crystals database, as copied in the data set Massive Atomic Diversity", "slab": {"atoms": 60, "thickness_A": 19.7, "surface_cell": {"a": 6.56, "b": 6.56, "gamma": 92.0}}}, "ground_state": {"method": "r²SCAN", "program": "dft", "energy_above_hull_meV_per_atom": 0, "magnetic_order": "none"}, "notes_on_the_results": {"notes": ["As cut, the slab has an electric field inside, from a polar cut or from charge that passes between its sides, and it wasn't relaxed. Another termination of this face needn't have one. Such a field tilts a slab's levels, and makes its energy depend on its thickness. So its figures are unreliable, and none is given as a value."], "on_the_method": {"known_error": "None applies, since it gives no value."}}, "run_times": {"this_property": ["The learned potential PET-OMat, first guess at the structure, which DFT may not use (20 atoms): 10 s on 4 vCPUs (AMD EPYC).", "The learned potential PET-OMat, screening and relaxations of candidate slabs, 5 runs: from 84 s (at most 128 atoms, 1 face) to 10 min (at most 200 atoms, 1 face) on 16 vCPUs, summing to 20 min.", "r²SCAN relaxation in a fixed cell, 6 runs (cell with vacuum): from 7.5 min (80 atoms, 4 k-points, 19 steps) to 67 min (180 atoms, 4 k-points, 8 steps) on 16 vCPUs, summing to 3.0 h.", "r²SCAN single point, 15 runs: from 12 s (40 atoms, 36 k-points) to 15 min (60 atoms, 81 k-points, cell with vacuum) on 16 vCPUs, summing to 56 min.", "r²SCAN single point, 2 runs (20 atoms): 5 s (4×4×4 k-mesh) and 8 s (48 k-points) on 4 vCPUs (AMD EPYC).", "r²SCAN single point with band energies, 3 runs (cell with vacuum): from 15 min (160 atoms, 4 k-points, bands at 11 k-points) to 31 min (180 atoms, 4 k-points, bands at 14 k-points) on 16 vCPUs (AMD EPYC), summing to 62 min.", "r²SCAN single point with band energies, 2 runs (20 atoms, bands at 1 k-point): 4 s (3×3×3 k-mesh) and 4 s (32 k-points) on 4 vCPUs (AMD EPYC).", "HSE06 single point with band energies (20 atoms, 3×3×3 k-mesh, bands at 4 k-points): 89 s on 16 vCPUs (AMD EPYC).", "HSE06 single point, 3 runs (cell with vacuum): from 59 min (120 atoms, 2 k-points) to 1.8 h (100 atoms, 2 k-points) on 32 vCPUs (Intel Xeon), summing to 3.8 h.", "Together these used 207 vCPU-hours.", "These runs were for 4 cuts of its faces together."]}}